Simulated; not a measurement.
{"formula": "Ba2PdAuBi2", "space_group": "P-6m2", "property": "orbital make-up of the electronic states", "method": {"name": "r²SCAN+rVV10, with Löwdin's projections of the states", "program": "our DFT code", "known_error": "In our tests on 61 crystals, our DFT code and VASP agreed within 0.05 eV on a centre and 1 point on a share nine times in ten, but another choice of orbitals often changes a share by 10 to 60% of itself, and typically moves a centre by 0.1 eV, or by 0.3 for an early metal's d and 0.7 for a metal's p."}, "notes": ["Our DFT code projects the states on free atoms' orbitals, made orthogonal by Löwdin's method, and our own script averages over energy, so counts and shares are approximate.", "A shell's centre is the mean energy of the middle 80% of its filled states, over all its element's atoms, and its marks are the means around their 10% and 90% points. Its count includes its share of the bonds, so a formally empty shell has one too.", "Energies are from the Fermi level, and states are counted down to −12 eV, or −17 for Ba 5p, Bi 6s and Bi 6p. A shell may have gaps between its marks, so its centre is a mean and needn't be a level. Weight in a distant band can pull a mark far out, and the centre too.", "Densities of states are of both spins, and are converged to about 5%, except beside narrow peaks and in dips. Those at the Fermi level are averaged over about 0.1 eV, so beside a steep edge they take in its tail.", "The rest of the states lies in shells that aren't named, such as most elements' outer s, or in no orbital, as between the atoms. Most metals' empty p shells aren't projected on, so their neighbours' counts and shares take in part of that weight.", "The empty d shell of Ba is projected on for the shares, and not for the counts.", "The d shell of Ba is wide enough to take in part of the neighbours' states, so its weight at the Fermi level can be too high.", "These states are calculated without spin–orbit coupling, which would split Au 5d, Ba 5p and Bi 6p."], "values": {"filled_shells": {"Ba 5p": {"electrons_per_atom": 6.0, "centre_eV": -13.5, "lower_mark_eV": -13.7, "upper_mark_eV": -13.1}, "Pd 4d": {"electrons_per_atom": 9.5, "centre_eV": -2.22, "lower_mark_eV": -3.2, "upper_mark_eV": -1.1}, "Au 5d": {"electrons_per_atom": 9.8, "centre_eV": -4.37, "lower_mark_eV": -5.2, "upper_mark_eV": -3.5}, "Bi 6s": {"electrons_per_atom": 1.8, "centre_eV": -10.59, "lower_mark_eV": -11.4, "upper_mark_eV": -7.2}, "Bi 6p": {"electrons_per_atom": 4.2, "centre_eV": -1.9, "lower_mark_eV": -4.7, "upper_mark_eV": -0.3}}, "states_at_the_fermi_level_per_eV_per_atom": 0.25, "mean_states_per_eV_per_atom_in_ranges_from_the_fermi_level": {"−1.5 to 0 eV": 0.77, "−0.3 to 0 eV": 0.75, "0 to 0.3 eV": 0.22, "0 to 1.5 eV": 0.27}, "shares_at_the_fermi_level_percent": {"Bi 6p": 51, "Ba 5d": 19, "Pd 4d": 17, "Au 5d": 4, "Bi 6s": 1, "the rest": 7}, "states_at_the_fermi_level_per_eV_per_atom_of_its_element": {"Ba 5d": 0.15, "Pd 4d": 0.27, "Au 5d": 0.063, "Bi 6s": 0.009, "Bi 6p": 0.39}}, "structure": {"cell": {"a": 4.789, "c": 9.634}, "sites": [["Ba", "2g", 0, 0, 0.2429], ["Pd", "1c", "1/3", "2/3", 0], ["Au", "1f", "2/3", "1/3", 0.5], ["Bi", "1d", "1/3", "2/3", 0.5], ["Bi", "1e", "2/3", "1/3", 0]], "relaxed_in": "r²SCAN+rVV10", "starting_structure": "a calculated one from the Open Quantum Materials Database"}, "ground_state": {"method": "r²SCAN+rVV10", "program": "our DFT code", "energy_above_hull_meV_per_atom": 0, "magnetic_order": "none"}, "notes_on_the_results": {"notes": ["Within 1.5 eV of the Fermi level the density of states, per eV and atom and averaged over about 0.1 eV, is highest (1.05) at −0.60 eV. It stays above half of that from −1.18 to −0.12 eV. Within 1.5 eV of the Fermi level it is lowest (0.071) at +0.90 eV.", "The remaining notes are on the crystal's structure and ground state.", "Spin–orbit coupling takes the ground state's density of states at the Fermi level from 0.25 to 0.40 per eV per atom."]}, "run_times": {"this_property": ["Our DFT code, r²SCAN+rVV10 single point with density of states, 2 runs (6 atoms, 324 k-points, 1,792-point k-mesh for the density of states): 19 to 26 s each on 16 vCPUs (AMD EPYC).", "Of these, the runs added for the analysis of the shells (methods run: r²SCAN+rVV10) used 6.9 vCPU-minutes.", "Of these, the runs added for the analysis of the Fermi level (methods run: r²SCAN+rVV10) used 5.1 vCPU-minutes.", "A calculation may also rest on runs that weren't added for it."]}}